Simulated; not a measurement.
{"formula": "InGaF6", "space_group": "R-3", "property": "electronic permittivity and Born charges", "method": {"name": "HSE06 perturbation theory, with the ions held, on the structure from r²SCAN", "program": "dft", "known_error": "In our tests of HSE06 on 19 crystals without moments, the electronic permittivity was typically 2% from the measured one, and at worst 35% too low."}, "notes": ["The indices and the reflectance, at normal incidence, hold well below the gap and above the vibrations, and the polarisability is by Clausius and Mossotti's relation. A single permittivity is a mean over directions, and the single index and the reflectance follow from the mean electronic permittivity. The principal indices are listed lowest first, and the birefringence is their spread.", "Tensors have x along a and y in the plane of a and b, and a Born tensor is that of the atom at its site's listed position, with a row for each direction of the field.", "The structure's stability wasn't tested in HSE06.", "The remaining notes are on the crystal's structure and ground state.", "The gap of a halide in r²SCAN is typically 25 to 35% too narrow, by our tests."], "structure": {"cell": {"a": 5.102, "c": 13.812}, "sites": [["In", "3a", 0, 0, 0], ["Ga", "3b", 0, 0, 0.5], ["F", "18f", 0.0191, 0.3793, 0.246]], "relaxed_in": "r²SCAN", "starting_structure": "a calculated one from the Alexandria database"}, "values": {"electronic_permittivity": 2.17, "refractive_index": 1.47, "principal_refractive_indices": [1.469, 1.469, 1.48], "birefringence": 0.011, "reflectance_below_the_gap": 0.037, "electronic_polarisability_Å3_per_formula_unit": 6.95, "electronic_permittivity_tensor": [[2.16, 0, 0], [0, 2.16, 0], [0, 0, 2.19]], "born_charges_e": [{"site": "In", "mean": 3.3, "tensor": [[3.27, -0.22, 0], [0.22, 3.27, 0], [0, 0, 3.37]]}, {"site": "Ga", "mean": 3.23, "tensor": [[3.17, 0.33, 0], [-0.33, 3.17, 0], [0, 0, 3.34]]}, {"site": "F", "mean": -1.09, "tensor": [[-1.21, -0.29, 0.44], [-0.25, -0.94, 0.28], [0.44, 0.28, -1.12]]}]}, "ground_state": {"method": "r²SCAN", "program": "dft", "energy_above_hull_meV_per_atom": 0, "magnetic_order": "none"}, "run_times": {"this_property": ["HSE06 single point (8 atoms, 3×3×3 k-mesh): 5 s on 16 vCPUs (AMD EPYC).", "HSE06 DFPT permittivity and Born charges with their ground state (8 atoms, 3×3×3 k-mesh, further k-points of its own for the field's response): 16 s on 16 vCPUs (AMD EPYC).", "Together these used 5.6 vCPU-minutes."]}}